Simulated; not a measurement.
{"formula": "ZnHf(SO4)3", "space_group": "R3c", "property": "surface energy and band edges", "of": {"face": "(1 1 -2 0)", "termination": "4 O, with S at 0.85 Å and S at 1.37 Å beneath it as cut"}, "method": {"name": "r²SCAN on a slab, with HSE06 for the band edges that are marked so", "program": "dft", "known_error": "In our tests on ten faces, ionisation energies were on average 0.4 eV off in HSE06 and 0.8 in r²SCAN, and up to 1.1 and 1.7 too low (MgO), and seven faces' affinities 0.3 and 0.4 eV off on average, and up to 0.9 and 1.2; the surface energy is untested."}, "notes": ["The band edges are the crystal's own, and leave out the face's states in the gap.", "The cut isn't flat, but goes round some atoms.", "The cut breaks 3.5 Hf–O (2.05 to 2.07 Å) and 3.5 Zn–O (2.05 Å) bonds per nm², for the two new faces together.", "The slab is bare and stoichiometric. A learned potential (PET-OMat) chose its cut and starting positions, from which r²SCAN relaxed it, with its middle held. A reconstruction may have been missed.", "The values leave out spin–orbit coupling.", "The remaining notes are on the crystal's structure and ground state.", "The gap in r²SCAN is typically 20 to 30% too narrow, by our tests."], "caution": "Some of these results are doubtful; see the notes after them.", "structure": {"cell": {"a": 8.683, "c": 22.781}, "sites": [["Zn", "6a", 0, 0, 0.0016], ["Hf", "6a", 0, 0, 0.2086], ["S", "18b", 0.0095, 0.2933, 0.1023], ["O", "18b", 0.0334, 0.2084, 0.7596], ["O", "18b", 0.0443, 0.2155, 0.0513], ["O", "18b", 0.1573, 0.4615, 0.8216], ["O", "18b", 0.1545, 0.47, 0.1139]], "relaxed_in": "r²SCAN", "starting_structure": "a calculated one from the Materials Project", "slab": {"atoms": 170, "thickness_A": 21.7, "surface_cell": {"a": 9.1, "b": 12.58, "gamma": 86.3}}}, "values": {"surface_energy_J_per_m2": 0.73, "ionisation_energy_eV": 9.86, "electron_affinity_eV": 4.48, "ionisation_energy_hse06_eV": 10.83, "electron_affinity_hse06_eV": 4.14, "gap_at_face_eV": 3.52, "filled_surface_states_above_valence_top_eV": 1.86, "tensile_surface_stress_averaged_over_directions_N_per_m": 0.7, "outer_atoms_move_out_from_slab_middle_A": {"O": {"least": -0.67, "greatest": 0.06}}}, "ground_state": {"method": "r²SCAN", "program": "dft", "energy_above_hull_meV_per_atom": 0, "magnetic_order": "none"}, "notes_on_the_results": {"notes": ["Relaxing moves O atoms by up to 1.2 Å, so the values are of a face that has rearranged, and may no longer end as it was cut.", "The surface stress isn't converged with thickness: a thinner slab gives 1.0 N/m."]}, "run_times": {"this_property": ["The learned potential PET-OMat, first guess at the structure, which DFT may not use (34 atoms): 17 s on 4 vCPUs (AMD EPYC).", "The learned potential PET-OMat, screening and relaxations of candidate slabs, 8 runs: from 12 s (at most 128 atoms) to 15 min (at most 200 atoms, 6 faces) on 16 vCPUs (AMD EPYC), summing to 56 min.", "r²SCAN single point, 17 runs: from 40 s (102 atoms, 2 k-points, cell with vacuum) to 22 min (204 atoms, 20 k-points, cell with vacuum) on 16 vCPUs, summing to 93 min.", "r²SCAN single point, 5 runs (34 atoms): from 55 s to 1.8 min (both of those: 36 k-points) on 4 vCPUs (Intel Xeon), summing to 6.6 min.", "r²SCAN single point (238 atoms, 21 k-points, cell with vacuum): 18 min on 32 vCPUs (Intel Xeon).", "r²SCAN relaxation in a fixed cell, 4 runs (cell with vacuum): from 2.5 min (170 atoms, 4 k-points, 8 steps) to 7.8 min (170 atoms, 2 k-points, 11 steps) on 16 vCPUs, summing to 18 min.", "r²SCAN single point with band energies, 2 runs (cell with vacuum): 6.7 min (170 atoms, 6 k-points, bands at 14 k-points) and 11 min (238 atoms, 3 k-points, bands at 10 k-points) on 16 vCPUs (Intel Xeon).", "r²SCAN single point with band energies (34 atoms, 16 k-points, bands at 1 k-point): 26 s on 4 vCPUs (Intel Xeon).", "HSE06 single point with band energies (34 atoms, 16 k-points, bands at 1 k-point): 58 s on 16 vCPUs (Intel Xeon).", "HSE06 single point (102 atoms, 2 k-points, cell with vacuum): 4.2 min on 16 vCPUs (Intel Xeon).", "Together these used 60 vCPU-hours.", "These runs were for 6 cuts of its faces together."]}}